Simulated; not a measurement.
{"formula": "BaSrGe", "space_group": "Pnma", "property": "Bader charges", "method": {"name": "r²SCAN, with Bader's analysis of the density", "program": "our DFT code", "known_error": "In our tests on over 100 crystals, our DFT code's and VASP's mean charges of an element differed by 0.01 e in the median, and by about 0.3 e at most, in perchlorates, where our DFT code's match a calculation with all the electrons."}, "notes": ["A Bader charge is not an oxidation state: in a salt it's usually smaller, and in an alloy it also counts how the atoms share the space.", "Our own script averages the atoms' charges, and gives any maximum of the density on a bond between two like atoms of a non-metal or metalloid to those atoms."], "caution": "The crystal's structure or ground state is in some doubt; see the notes after the results.", "structure": {"cell": {"a": 8.626, "b": 5.272, "c": 9.626}, "sites": [["Ba", "4c", 0.0257, 0.25, 0.1753], ["Sr", "4c", 0.1447, 0.25, 0.5796], ["Ge", "4c", 0.2671, 0.25, 0.8978]], "relaxed_in": "r²SCAN", "starting_structure": "a calculated one from the Open Quantum Materials Database"}, "values": {"mean_charges_e": {"Ba": 1.12, "Sr": 1.25, "Ge": -2.37}, "mean_basin_volumes_Å3": {"Ba": 33.5, "Sr": 23.1, "Ge": 52.9}}, "ground_state": {"method": "r²SCAN", "program": "our DFT code", "energy_above_hull_meV_per_atom": 0, "magnetic_order": "none"}, "notes_on_the_results": {"notes": ["The remaining notes are on the crystal's structure and ground state.", "Learned potentials relaxed some other structures of this formula and put them higher, and DFT didn't calculate them, so one may still be lower.", "In r²SCAN, a gap as narrow as this crystal's is often half the real one, or less."]}, "run_times": {"this_property": ["Our DFT code, r²SCAN single point with Bader charges (12 atoms, 90 k-points): 23 s on 4 vCPUs (AMD EPYC)."]}}